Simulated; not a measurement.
{"formula": "ZrTi6Mo2", "space_group": "P-3m1", "property": "relaxed structure and formation energy", "method": {"name": "r²SCAN", "program": "dft", "known_error": "On alloys and other crystals with few anions or none in our tests, it missed measured formation enthalpies by 0.05 eV per atom and volumes by 1.5% on average. Its competing phases and elements may have used any of our builds. Put on one zero, their energies agreed within 0.13 meV per atom in nine of ten, but about one magnetic run in fifty ended in another state."}, "notes": ["A learned potential took the relaxation's first steps, and DFT finished it. No distortion of lower symmetry was looked for, except any that an order of spins or orbitals brings, so the crystal may be unstable against one.", "The hull is built from a list of measured and predicted phases of these elements, in the same method. Most of those were relaxed by a learned potential and then loosely by DFT, which in a few left the potential's cell as it was.", "In our tests the cohesive energies of 22 transition metals missed by 0.4 eV per atom on average, and a compound carries its elements' errors in proportion.", "The states at the Fermi level are averaged over about 0.1 eV.", "A label such as Ti1 counts that element's sites, in the structure's order.", "The formation energy is relative to ω-Zr (lower in r²SCAN than its usual form), ω-Ti (lower in r²SCAN than its usual form) and bcc Mo.", "Our list of phases has no other structure of this formula, so none was compared."], "caution": "Some of these results are doubtful; see the notes after them.", "structure": {"cell": {"a": 4.604, "c": 8.512}, "sites": [["Zr", "1a", 0, 0, 0], ["Ti", "2c", 0, 0, 0.3419], ["Ti", "2d", "1/3", "2/3", 0.1579], ["Ti", "2d", "1/3", "2/3", 0.7718], ["Mo", "2d", "1/3", "2/3", 0.4549]], "relaxed_in": "r²SCAN", "before_relaxation": {"source": "a calculated one from the Alexandria database", "space_group": "P-3m1", "cell": {"a": 4.578, "c": 8.588}, "sites": [["Zr", "1a", 0, 0, 0], ["Ti", "2c", 0, 0, 0.3409], ["Ti", "2d", "1/3", "2/3", 0.1564], ["Ti", "2d", "1/3", "2/3", 0.7791], ["Mo", "2d", "1/3", "2/3", 0.4567]]}}, "values": {"formation_energy_eV_per_atom": 0.022, "energy_above_hull_meV_per_atom": 80, "cohesive_energy_eV_per_atom": 4.98, "band_gap_eV": 0.0, "states_at_fermi_level_per_eV_per_atom": 1.11, "unenhanced_sommerfeld_coefficient_mJ_per_K2_per_mol_of_atoms": 2.62, "density_g_per_cm3": 6.06, "volume_Å3_per_atom": 17.36, "magnetic_order": "ferromagnetic", "kind_of_order_is_decided_in_this_method": false, "net_moment_μB_per_formula_unit": 1.71, "dimensions_of_bonding": 3, "is_polar": false, "nearest_neighbours_Å": {"Ti–Mo": 2.53, "Ti–Ti": 2.69, "Zr–Ti": 2.91}, "neighbours": {"Zr": "14 Ti (2 at 2.91, 6 at 2.98 and 6 at 3.29 Å)", "Ti1": "7 Ti (1 at 2.69, 3 at 2.83 and 3 at 3.08 Å), 6 Mo (3 at 2.83 and 3 at 3.17 Å) and 1 Zr at 2.91 Å", "Ti2": "1 Mo at 2.53 Å, 7 Ti (3 at 2.72, 3 at 3.08 and 1 at 3.29 Å) and 3 Zr at 2.98 Å", "Ti3": "4 Mo (1 at 2.70 and 3 at 3.28 Å), 7 Ti (3 at 2.72, 3 at 2.83 and 1 at 3.29 Å) and 3 Zr at 3.29 Å", "Mo": "11 Ti (5 at 2.53 to 2.83 and 6 at 3.17 to 3.28 Å) and 3 Mo at 2.77 Å"}, "lowest_mixture_of_other_formulas": [{"formula": "Ti", "share_of_atoms": 0.5}, {"formula": "Zr2TiMo3", "space_group": "R-3m", "share_of_atoms": 0.333, "formation_energy_eV_per_atom": -0.132, "structure_is_from": "our own calculations"}, {"formula": "Ti2Mo", "space_group": "C2/m", "share_of_atoms": 0.167, "formation_energy_eV_per_atom": -0.087, "structure_is_by_analogy": true}], "energy_above_that_mixture_meV_per_atom": 80}, "notes_on_the_results": {"notes": ["The magnetic order is undecided, since the lowest states are too close to rank with confidence. DFT often gives a metal weak moments that the real one lacks, so this one's may not be real."]}, "run_times": {"relaxation_and_ground_state": ["The learned potential PET-MAD, first guess at the structure, which DFT may not use (9 atoms): 12 s on 4 vCPUs (AMD EPYC).", "r²SCAN single point, 11 runs (9 atoms): from 11 s (375 k-points, light settings) to 57 s (375 k-points, spin-polarised, light settings) on 4 vCPUs (AMD EPYC), summing to 4.9 min.", "r²SCAN single point, 9 runs (spin-polarised): from 11 s (9 atoms, 576 k-points, light settings) to 73 s (18 atoms, 250 k-points, light settings) on 16 vCPUs (AMD EPYC), summing to 4.8 min.", "r²SCAN relaxation, 2 runs (9 atoms, 288 k-points): 13 s (8 steps) and 28 s (spin-polarised, 9 steps) on 16 vCPUs (AMD EPYC).", "r²SCAN single point, 6 runs (18 atoms, spin-polarised, light settings): from 86 s (250 k-points) to 2.6 min (288 k-points) on 16 vCPUs (AMD EPYC), summing to 11 min.", "r²SCAN single point with band energies (9 atoms, 726 k-points, bands at 178 k-points, spin-polarised): 23 s on 16 vCPUs (AMD EPYC).", "Together these used 4.9 vCPU-hours."]}}